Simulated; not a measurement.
{"formula": "Bi12GeO20", "space_group": "I23", "property": "point defect", "of": {"defect": "interstitial O"}, "method": {"name": "r²SCAN supercell at one k-point, searched from several starting structures in PBEsol, relaxed in VASP, given its energies by single points in our DFT code, corrected for its size, and set against HSE06's band edges", "program": "VASP 6.6.1 for the supercells' structures, with our DFT code for their energies, our DFT code for the band edges and the permittivity, and pydefect 0.10.1 for the correction", "known_error": "This sort of defect wasn't checked systematically, but donors' levels deeper than 0.1 eV were 0.4 eV from measured ones on average, and anion vacancies' 0.6 eV; formation energies were 0.5 eV off for Schottky and Frenkel pairs, nearly all in halides, and a like calculation of neutral oxygen vacancies was 0.8 eV off. All those tests but the oxygen vacancies' had VASP's energies for the supercells, and not our DFT code's. The cells weren't relaxed again in our DFT code, which would usually change the energies only slightly. A capture's relaxation and emission peak are more sensitive to that."}, "notes": ["Each charge's spin was chosen in PBEsol, at a k-point that splits degenerate levels, so a higher one may be the true one. Only its likeliest places were calculated, so a lower one may have been missed. Only the nearest neighbours are listed, so longer bonds may be left out. In such a compound of Bi, HSE06's gap may be too wide as well as too narrow, and the levels' depths err with it. The edges' error also passes into the formation energies of charged states, and of those with a shallow or localised carrier.", "The remaining notes are on the crystal's structure and ground state.", "With spin–orbit coupling a gap in r²SCAN is usually too narrow, so it needn't be nearer the real one than the gap without."], "caution": "Some of these results are doubtful; see the notes after them.", "values": {"host_band_gap_eV": 3.62, "stable_charges": [2, 0, -2], "further_charges_may_be_stable": true, "transition_levels": [{"charges": "+2/0", "above_valence_band_eV": 1.11, "below_conduction_band_eV": 2.51}, {"charges": "0/-2", "above_valence_band_eV": 1.53, "below_conduction_band_eV": 2.09}], "formation_energy_with_fermi_level_at_valence_band_top_eV": {"+2": 0.14, "+1": 1.35, "0": 2.37, "-1": 3.92, "-2": 5.44}, "formation_energy_with_fermi_level_in_mid_gap_eV": 1.81, "growth_for_these_energies": {"favours_the_defect": "most", "chemical_potentials_from_elements_at_0_K_eV": {"O": -1.1}, "in_equilibrium_with": ["O₂ gas at 1000 K and 1 bar"]}, "opposite_growth": {"chemical_potentials_from_elements_at_0_K_eV": {"O": -2.18}, "in_equilibrium_with": ["elemental Bi", "solid Bi₄Ge₃O₁₂ from the Materials Project"], "adds_to_formation_energy_eV": 1.08}, "capture_of_a_carrier": {"charge_before": 0, "captures": "electron", "zero_phonon_line_eV": 2.07, "relaxation_energy_eV": 1.25, "mean_phonon_energy_meV": 58, "huang_rhys_factor": null, "classical_barrier_to_nonradiative_capture_eV": 0.14, "emission_peak_if_radiative_eV": 0.82, "emission_width_at_300_K_eV": 0.7}}, "structure": {"cell": {"a": 10.191}, "sites": [["Bi", "24f", 0.0165, 0.1762, 0.6813], ["Ge", "2a", 0, 0, 0], ["O", "8c", 0.1004, 0.1004, 0.1004], ["O", "8c", 0.3049, 0.3049, 0.3049], ["O", "24f", 0.0127, 0.3663, 0.2514]], "relaxed_in": "r²SCAN", "starting_structure": "a measured one from the Crystallography Open Database"}, "ground_state": {"method": "r²SCAN", "program": "our DFT code", "energy_above_hull_meV_per_atom": 0, "magnetic_order": "none"}, "notes_on_the_results": {"notes": ["Charges from +2 to −2 were calculated, in a supercell of 66 atoms whose images lie 10.2 Å apart. There, at one mean-value k-point, away from Γ, VASP relaxed 13 defect structures with PBEsol, and then, with r²SCAN, the best at each charge that the defect held. A relaxation stops, often at its first step in the second functional, once it is predicted to gain under 4 meV more in the first or 8 meV in the second, and that gain is counted. One that runs out of steps may have up to 50 meV left. The size correction (after Kumagai and Oba) uses a static permittivity of 37.", "Aligned by the mean electrostatic potential, HSE06's valence-band top lies 0.51 eV below r²SCAN's, and its conduction-band bottom 0.20 eV above r²SCAN's, whose gap is 2.91 eV with the supercell's settings. These values leave out spin–orbit coupling, which narrows the ground state's gap by 0.32 eV. Unless it is said below, a deep level stays put while those edges move, so its depth changes by that edge's shift.", "The formation energies and levels are from single points in our DFT code with r²SCAN, at the same k-point, on the structures that VASP relaxed: the perfect cell's and the defect's at charges of +2, +1, 0, −1 and −2, and also as the trapped hole distorts it. The elements' energies are our DFT code's too, as the chemical potentials are. The structures, the spins, the orbitals that decide which states count and the relaxation that follows a capture are VASP's. So are r²SCAN's own gap and band edges above.", "The level (+2/0) takes more than one electron at once, but there the charge +1 lies 0.10 eV higher, so near that a negative U isn't shown. The level (0/−2) takes more than one electron at once, but there the charge −1 lies 0.02 eV higher, so near that a negative U isn't shown.", "At a charge of −2, it has 4 Bi at 2.39 to 2.42 Å and 2 O at 2.92 Å. At a charge of 0, it has 2 Bi at 2.01 to 2.39 Å. At a charge of +2, it has 2 Bi at 2.08 Å.", "From its element at 0 K, whatever else that would form, it costs 1.10 eV less.", "At a charge of 0 the defect can capture an electron from the conduction-band bottom, which frees 2.07 eV. The atoms then move, and give 1.25 eV to phonons, so the emission peaks at 0.82 eV. Of that relaxation, 0.27 eV is the correction for the cell's size, mostly for the ions' polarisation beyond it. The motion and its forces are only those within the cell. By the forces that set off that motion, the phonons' mean energy is 58 meV, and so the Huang–Rhys factor is 22. That makes the band 0.63 eV wide at half its height in the cold, and 0.70 eV at 300 K. The two states' parabolas cross 0.14 eV up, which is the classical barrier to capture without light. Any error in HSE06's gap passes into these energies. This capture is at the level (0/−1), 1.55 eV above the valence-band top and 2.07 eV below the conduction-band bottom. That isn't among the levels above, since the state at a charge of −1 misses being stable by 0.02 eV where it comes nearest. In that state, with one unpaired electron and 57% of the atoms' spin on one O, it has 4 Bi at 2.48 Å and 8 O at 2.91 to 2.94 Å. Stiff modes rule the phonons' mean energy, and far softer ones may rule the atoms' motion, so that Huang–Rhys factor can't be trusted. In our tests in GaN, this method's emission peaks were 0.15 to 0.9 eV too low.", "O₂ is taken as no richer than at 1000 K and 1 bar, and all else is at 0 K. With the Fermi level less than 0.91 eV below the conduction-band bottom its energy is below zero, so it would form until it had pushed the Fermi level back.", "The remaining notes are on the crystal's structure and ground state.", "The ground state's band edges weren't searched for again with spin–orbit coupling, so its gap with that may be too wide.", "Without spin–orbit coupling, a wide gap in r²SCAN of an oxide of Bi is typically within about 10% of the measured edge of absorption."]}, "run_times": {"this_property": ["Our DFT code, r²SCAN single point, 8 runs: from 18 s (66 atoms, 1 k-point) to 84 s (67 atoms, 1 k-point, spin-polarised, charged cell) on 4 vCPUs (Intel Xeon), summing to 5.9 min.", "Our DFT code, HSE06 single point with band energies (33 atoms, 3×3×3 k-mesh, bands at 2 k-points): 2.7 min on 16 vCPUs (Intel Xeon).", "Our DFT code, r²SCAN single point with band energies, 2 runs (33 atoms, 32 k-points): 27 s (bands at 4 k-points) and 1.9 min (bands at 12 k-points) on 4 vCPUs.", "Our DFT code, r²SCAN DFPT Γ-point phonons, permittivity and Born charges with their ground state (33 atoms, 3×3×3 k-mesh, further k-points of its own for the field's response): 2.0 min on 16 vCPUs (AMD EPYC).", "pydefect, finite-size charge corrections, 26 runs: 2 to 5 s each on 4 vCPUs, summing to 71 s.", "Its runs, timed or not, include those on the perfect crystal, and any on an element, but not those behind its hull of competing phases."]}}